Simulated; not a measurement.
{"formula": "Sr3Pd4Al2", "space_group": "C2/m", "property": "orbital make-up of the electronic states", "method": {"name": "r²SCAN, with Löwdin's projections of the states", "program": "our DFT code", "known_error": "In our tests on 61 crystals, our DFT code and VASP agreed within 0.05 eV on a centre and 1 point on a share nine times in ten, but another choice of orbitals often changes a share by 10 to 60% of itself, and typically moves a centre by 0.1 eV, or by 0.3 for an early metal's d and 0.7 for a metal's p."}, "notes": ["Our DFT code projects the states on free atoms' orbitals, made orthogonal by Löwdin's method, and our own script averages over energy, so counts and shares are approximate.", "A shell's centre is the mean energy of the middle 80% of its filled states, over all its element's atoms, and its marks are the means around their 10% and 90% points. Its count includes its share of the bonds, so a formally empty shell has one too.", "Energies are from the Fermi level, and states are counted down to −12 eV, or −17 for Al 3p. A shell may have gaps between its marks, so its centre is a mean and needn't be a level. Weight in a distant band can pull a mark far out, and the centre too.", "Densities of states are of both spins, and are converged to about 5%, except beside narrow peaks and in dips. Those at the Fermi level are averaged over about 0.1 eV, so beside a steep edge they take in its tail.", "The rest of the states lies in shells that aren't named, such as most elements' outer s, or in no orbital, as between the atoms. Most metals' empty p shells aren't projected on, so their neighbours' counts and shares take in part of that weight.", "The empty d shell of Sr is projected on for the shares, and not for the counts.", "The d shell of Sr is wide enough to take in part of the neighbours' states, so its weight at the Fermi level can be too high."], "structure": {"cell": {"a": 11.274, "b": 4.294, "c": 8.918, "beta": 100.87}, "sites": [["Sr", "2a", 0, 0, 0], ["Sr", "4i", 0.3797, 0, 0.6157], ["Pd", "4i", 0.0951, 0, 0.6461], ["Pd", "4i", 0.2701, 0, 0.9117], ["Al", "4i", 0.319, 0, 0.2076]], "relaxed_in": "r²SCAN", "starting_structure": "a calculated one from the Alexandria database"}, "values": {"filled_shells": {"Pd 4d": {"electrons_per_atom": 9.5, "centre_eV": -3.18, "lower_mark_eV": -4.5, "upper_mark_eV": -2.1}, "Al 3p": {"electrons_per_atom": 2.4, "centre_eV": -2.53, "lower_mark_eV": -4.7, "upper_mark_eV": -0.4}}, "states_at_the_fermi_level_per_eV_per_atom": 0.45, "mean_states_per_eV_per_atom_in_ranges_from_the_fermi_level": {"−1.5 to 0 eV": 0.38, "−0.3 to 0 eV": 0.4, "0 to 0.3 eV": 0.47, "0 to 1.5 eV": 0.56}, "shares_at_the_fermi_level_percent": {"Al 3p": 32, "Sr 4d": 30, "Pd 4d": 16, "the rest": 23}, "states_at_the_fermi_level_per_eV_per_atom_of_its_element": {"Sr 4d": 0.4, "Pd 4d": 0.16, "Al 3p": 0.65}}, "ground_state": {"method": "r²SCAN", "program": "our DFT code", "energy_above_hull_meV_per_atom": 8, "magnetic_order": "none"}, "notes_on_the_results": {"notes": ["Within 1.5 eV of the Fermi level the density of states, per eV and atom and averaged over about 0.1 eV, is highest (0.76) at +1.45 eV. Within 1.5 eV of the Fermi level it is lowest (0.33) at the lower end of that range."]}, "run_times": {"this_property": ["Our DFT code, r²SCAN single point with density of states, 2 runs (9 atoms, 324 k-points, 2,048-point k-mesh for the density of states): 38 to 54 s each on 16 vCPUs (AMD EPYC).", "Of these, the runs added for the analysis of the shells (methods run: r²SCAN) used 14 vCPU-minutes.", "Of these, the runs added for the analysis of the Fermi level (methods run: r²SCAN) used 10 vCPU-minutes.", "A calculation may also rest on runs that weren't added for it."]}}